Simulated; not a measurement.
{"formula": "La3BiSn4O14", "space_group": "R-3m", "property": "band gap under pressure", "method": {"name": "r²SCAN, from cells of slightly less and more volume with the shape and atoms relaxed, at 0 K", "program": "dft", "known_error": "In our tests of r²SCAN on nine mostly stiff crystals without moments, the gap's dE/d ln V was on average 1.0 eV from the measured one and its dE/dP 7 meV per GPa, though a soft crystal's error per GPa can be many times that."}, "notes": ["The slopes leave out spin–orbit coupling, which can change them."], "caution": "Some of these results are doubtful; see the notes after them.", "structure": {"cell": {"a": 7.58, "c": 18.472}, "sites": [["La", "9d", 0.5, 0, 0.5], ["Bi", "3a", 0, 0, 0], ["Sn", "3b", 0, 0, 0.5], ["Sn", "9e", 0.5, 0, 0], ["O", "6c", 0, 0, 0.1237], ["O", "18h", 0.1369, 0.8631, 0.4435], ["O", "18h", 0.1366, 0.8634, 0.6931]], "relaxed_in": "r²SCAN", "starting_structure": "a guess, made by putting other elements into another crystal's structure, and relaxing or resizing it with learned potentials"}, "values": {"gap_slope_with_pressure_meV_per_GPa": null, "gap_slope_with_log_volume_eV": null, "least_direct_gap_slope_with_log_volume_eV": -9.14, "hydrostatic_bulk_modulus_GPa": 173}, "ground_state": {"method": "r²SCAN", "program": "dft", "energy_above_hull_meV_per_atom": 2, "band_gap_eV": 3.8, "band_gap_with_spin_orbit_eV": 3.77, "magnetic_order": "none"}, "notes_on_the_results": {"notes": ["With 2% less and more volume (steps of 0.02 in ln V), and the shape and atoms relaxed, the pressure changes by +3.62 and −3.31 GPa, which is a bulk modulus of 173 GPa. Each 1% of volume changes a by 0.34% and c by 0.31%.", "The r²SCAN gap changes by +131 meV when squeezed and by −180 meV when stretched. Those make no single slope, as the top of the valence bands moves to another k-point when squeezed. The squeezed side alone gives a dE/d ln V of −6.54 eV and the stretched side −9.02, and neither counts as a result.", "The least direct gap changes by +184 meV when squeezed and by −182 meV when stretched, so its dE/d ln V is −9.14 eV and its dE/dP is 52.7 meV per GPa.", "The remaining notes are on the crystal's structure and ground state.", "Without spin–orbit coupling, a wide gap in r²SCAN of an oxide of Bi is typically within about 10% of the measured edge of absorption."]}, "run_times": {"this_property": ["r²SCAN relaxation in a fixed cell, 5 runs (22 atoms, 5×5×5 k-mesh): from 7 s (2 steps) to 31 s (4 steps) on 16 vCPUs, summing to 75 s.", "r²SCAN single point with band energies, 3 runs (22 atoms, 3×3×3 k-mesh): from 13 s (bands at 13 k-points) to 15 s (bands at 14 k-points) on 4 vCPUs (AMD EPYC), summing to 41 s.", "Together these used 23 vCPU-minutes."]}}